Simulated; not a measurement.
{"formula": "La2MnIr3Ge4", "space_group": "P-4m2", "property": "electric field gradients and quadrupole couplings", "method": {"name": "r²SCAN", "program": "dft", "known_error": "These runs use the DFT code's usual PAW data, as the ground state did."}, "notes": ["The gradients are for atoms at rest. Vzz is the tensor's principal value of largest size. A coupling is the size of eQVzz/h, for the isotope's tabulated quadrupole moment Q (Stone, IAEA, INDC(NDS)-0833, 2021). A site's number counts its element's sites in the structure's order.", "Spin–orbit coupling is left out, which can move the gradients at and beside Ir. In our tests it moved some heavy elements' by next to nothing, and Bi's in Bi₂Se₃ by over half.", "The remaining notes are on the crystal's structure and ground state.", "r²SCAN can give a metal moments that are too large, or that the real one lacks, and can choose the wrong order."], "caution": "Some of these results are doubtful; see the notes after them.", "values": {"sites": {"La": {"Vzz_1e21_V_per_m2": 5.39, "asymmetry": 0.13, "isotope": "139La", "quadrupole_coupling_size_MHz": 26.8, "highest_NQR_line_MHz": 5.74}, "Mn": {"Vzz_1e21_V_per_m2": 0.83, "asymmetry": 0.98, "isotope": "55Mn", "quadrupole_coupling_size_MHz": 6.6, "highest_NQR_line_MHz": 1.75}, "Ir1": {"Vzz_1e21_V_per_m2": 1.78, "asymmetry": 0.72, "Vzz_axis": "along c", "isotope": "191Ir", "quadrupole_coupling_size_MHz": 35.1, "highest_NQR_line_MHz": 19.0}, "Ir2": {"Vzz_1e21_V_per_m2": -3.0, "asymmetry": 0.75, "Vzz_axis": "along c (towards a neighbouring Ge)", "isotope": "191Ir", "quadrupole_coupling_size_MHz": 59.3, "highest_NQR_line_MHz": 32.3}, "Ge1": {"Vzz_1e21_V_per_m2": -5.37, "asymmetry": 0.1, "isotope": "73Ge", "quadrupole_coupling_size_MHz": 25.5, "highest_NQR_line_MHz": 4.24}, "Ge2": {"Vzz_1e21_V_per_m2": -5.85, "asymmetry": 0.03, "isotope": "73Ge", "quadrupole_coupling_size_MHz": 27.7, "highest_NQR_line_MHz": 4.62}, "Ge3": {"Vzz_1e21_V_per_m2": 1.87, "asymmetry": 0.17, "isotope": "73Ge", "quadrupole_coupling_size_MHz": 8.87, "highest_NQR_line_MHz": 1.48}}}, "structure": {"cell": {"a": 4.285, "c": 10.347}, "sites": [["La", "2g", 0, 0.5, 0.2577], ["Mn", "1a", 0, 0, 0], ["Ir", "1b", 0.5, 0.5, 0], ["Ir", "2g", 0, 0.5, 0.6228], ["Ge", "1c", 0.5, 0.5, 0.5], ["Ge", "1d", 0, 0, 0.5], ["Ge", "2g", 0, 0.5, 0.8634]], "relaxed_in": "r²SCAN", "starting_structure": "a calculated one from the Alexandria database"}, "ground_state": {"method": "r²SCAN", "program": "dft", "energy_above_hull_meV_per_atom": 30, "magnetic_order": "antiferromagnetic"}, "notes_on_the_results": {"notes": ["At Ir1, a coarser mesh of k-points changes the gradient by 6%.", "At Ir2, a coarser mesh of k-points changes the gradient by 9%.", "By Löwdin's projections in the DFT code, Ir1's d orbitals hold 8.11 electrons, and dxy + dx²−y² − (dxz + dyz)/2 − dz² is −0.03, with z along the axis of Vzz; Ir2's d orbitals hold 8.11 electrons, and dxy + dx²−y² − (dxz + dyz)/2 − dz² is −0.06, with z along the axis of Vzz. These counts move charge from anions to cations, so they compare only between sites with like neighbours, and to about 0.03 electron. A positive imbalance makes Vzz more positive, but uneven p orbitals, which aren't counted, often outweigh it.", "The gradient at Ir1 and Ir2 is less sure than the known error says.", "At La, Mn, Ge1, Ge2 and Ge3, a coarser mesh of k-points may change the gradient by up to a quarter, or by 0.04 × 10²¹ V/m² where it is small.", "The gradients are those of the magnetic state, whose order, uneven filling of the orbitals or slight distortion can give a site a gradient or an asymmetry that the structure's symmetry forbids. Where it makes a site's atoms differ, the largest is given. Vzz runs from −3.00 to −2.60 at Ir2, from +4.97 to +5.39 at La and from +1.71 to +1.87 at Ge3. An NQR line leaves out the hyperfine field of that order, which would split it.", "Where the asymmetry is near 1, Vzz's sign and axis say little."]}, "run_times": {"this_property": ["r²SCAN single point with electric field gradients (20 atoms, 486 k-points, spin-polarised): 4.2 min on 16 vCPUs (Intel Xeon).", "r²SCAN single point with electric field gradients on a coarser k-mesh as a check (20 atoms, 240 k-points, spin-polarised): 4.4 min on 16 vCPUs (Intel Xeon).", "r²SCAN single point (20 atoms, 256 k-points, spin-polarised): 98 s on 16 vCPUs (AMD EPYC).", "Together these used 2.7 vCPU-hours."]}}